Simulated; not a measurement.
{"title": "GeI₂ leaving (*Ge)GeI₃, on Ge(111), with one H on each top Ge atom", "sort": "elimination of a divalent product", "process": "chemical etching, by neutral molecules or atoms in a vacuum, with no ions, light or solvent", "equation": "(*Ge)GeI₃ → *GeI + GeI₂(g)", "notation": "A star marks an atom that is bound to the rest of the solid, a dot a dangling bond, and (g) one molecule or atom in the gas.", "surface": "Ge(111), with one H on each top Ge atom. In place of one H, a further Ge atom with I, I and I was bound to the surface.", "series": [{"series": "A surface atom hands back one end group and leaves with two (the surface: Ge(111), with one H on each top Ge atom; the site: 1; the atom's end groups: X₃; the atom's bonds to the solid: 1; the added atom: Ge; the group that moves: X)", "what_changes": "the halogen X", "here": "I"}], "method": {"slab": "The slab was cut from the bulk crystal, with 3 bilayers and an H-capped back. The lowest bilayer and its H are held. For this record DFT relaxed all but the 27 held atoms of the slab's 75 (Ge₅₅H₁₇I₃), in a periodic cell of 12.00 by 12.00 Å at 120° (1.25 nm²) that is 27.5 Å high. The cell's sides and the held atoms' places were set beforehand, with our DFT code, another plane-wave PAW code.", "dft": "Plane-wave PAW DFT in VASP 6.6.1, with a cutoff of 500 eV, a 2×2 mesh of k-points shifted from Γ by 0.5 and 0.5 of a step, Gaussian smearing of 0.01 eV and a dipole correction. Each gas is one molecule in a box, at the same cutoff. The PAW datasets are VASP's Ge_GW, Ge_d, H_GW and I, whose projectors are applied in real space on slabs. Of an element's two, the one with the d shell as valence is for its atoms in the bonds that the search named, those that leave, those bound to N, O or F before the step, and a gas's. Structures were converged on r²SCAN+rVV10's own forces, to 0.045 eV/Å unless a doubt says otherwise, by our optimiser, in which a learned potential only chooses the next point. Each energy is then a single point from a fresh start, with its total moment held at a whole number. Where a closed shell on a slab had orbitals that polarise easily, or a narrow gap, a start with opposed moments was tried too, and a triplet if that won, if the gap was narrow or, in r²SCAN+rVV10, if one atom had filled and empty levels close together. A molecule with a small gap was tried at other total moments. Other methods began from r²SCAN+rVV10's moments, and on a slab kept an open shell's total. The lowest state is given, and that search can miss a lower one. The values in HSE06-D3(BJ), rev-vdW-DF2 and RPBE are such single points on r²SCAN+rVV10's structures, and not those methods' own minima or saddles. RPBE has no dispersion term, so can put a state that dispersion binds, as it does a large adsorbed molecule, far too high. Short launches in RPBE start each run, seed its spins, and print the charges of r²SCAN+rVV10's orbitals, which they then hold still. Their energies and forces, of which VASP can warn, aren't used. HSE06's exact exchange is on VASP's coarser grid (PRECFOCK = Fast), which by an estimate puts about 1% of such cases off by 0.02 to 0.05 eV, or over 10% of a small value.", "search": "Paths were searched with the potential PET-MAD (PET-MAD-S 1.6, learned from r²SCAN without spin), with D3(BJ) added. From 3 choices of reacting atoms it relaxed 103 poses with the bonds half made, tried to climb from 9 of them to saddles, and drove the bonds from 10 other starts, and found 12 paths, repeats included. 4 of the lowest paths were then tried in DFT. The record gives the lowest, preferring those without side reactions. Each saddle has a negative curvature in DFT, and was followed down on both sides. A lower path, or another reaction altogether, may exist. Beside those counts, a second search from 28 new starts, with another learned potential, offered DFT two further paths. The lowest product was also sought by a second search, from new starts.", "clusters": "A value “on a cluster” is the slab's in HSE06-D3(BJ), plus the named method's less HSE06-D3(BJ)'s on H13Ge6I3, which is cut from each structure around the reacting atoms, with H on its 12 cut bonds. A gas is its own cluster. Those runs are PySCF's, all-electron and scalar-relativistic (X2C), with density fitting and no counterpoise correction. The functionals are in x2c-TZVPPall with added diffuse functions, and the VV10 and rVV10 terms are evaluated on densities that were converged without them. Whatever the cluster leaves out, such as most of a molecule's binding by dispersion, stays the hybrid's. As a test of the cut, the change from r²SCAN+rVV10 to HSE06-D3(BJ) in the barrier differs by 0.03 eV between cluster and slab, or 4% of that value. In six steps of deposition, ωB97M-V's values on a cluster lay a mean 0.07 eV (6%) from its values on the whole slab in our DFT code, mostly binding more, and 0.19 eV (25%) for one adsorption.", "zero_point_terms": "They are harmonic, from the vibrations of 8 atoms at and around the reacting bonds, with all the others held. DFT's are from central differences of 0.03 Å, which soften the turning of an X–H, so that a free H₂'s or HF's reads up to about 200i cm⁻¹. "}, "known_errors": ["Against seven measured activation energies of eliminations from silanes, halodisilanes and germanes in the gas, r²SCAN+rVV10 with zero-point terms was off by 0.18 eV on average (8%), and missed our mark on the changes between like reactions (0.28 eV off, or about 100% of their mean size). On those molecules ωB97M-V (7%) and CCSD(T) (5%) met our marks. Taking SiF₂, SiCl₂, GeCl₂ or GeBr₂ out of a whole dimer on a perfect (100) terrace needed about twice the energy that their measured desorption temperatures imply (2.1 eV or 93% more, for an assumed prefactor of 10¹⁴ per second), which missed our mark, so a real face probably loses them by another route. These checks, and any counts of repeated searches, are from calculations in our DFT code, another code. The quickest 26 of 28 steps that were searched afresh in both codes had the same sort of outcome, though in one a search found only a part of the path. Their r²SCAN+rVV10 barriers and other energies differed by a mean 0.018 eV (under 2%), and by at most 0.05 eV but for two reaction energies (0.13 and 0.28 eV), whose searches probably found different products. The other 2 weren't compared.", "In a random 44 steps with a whole barrier, a harder search from another seed moved that by a mean 0.04 eV (3%), and lowered no highest saddle by over 0.05 eV, but in two it found only a barrier 0.3 or 0.5 eV (5 or 48%) higher. Of eight with a partial or stray path, it lowered one by 1.05 eV (75% of those barriers' mean). Of 11 with no barrier, it gave a saddle in one. ", "Energies are electronic ones, extrapolated to no smearing, with no zero-point, thermal or entropy terms and no spin–orbit coupling. They hold for this slab and coverage, and the slab's size wasn't varied for this case."], "reacting_bonds": {"mechanism_searched": "The reacting Ge atom hands I to the Ge atom below it, and leaves.", "site_and_mechanism": "directly", "bonds_to_form": ["Ge46–I75"], "bonds_to_break": ["Ge72–I75", "Ge72–Ge46"]}, "outcome": "Two saddles were found on the path. The step's largest rise is from the surface before the step to the products apart.", "values": [{"quantity": "barrier", "definition": "The energy of saddle 1 less that of the surface before the step. It's the path's largest rise from a minimum to a later saddle. The path itself starts 0.03 eV above the latter, and no barrier between those two was calculated.", "eV": {"r²SCAN+rVV10": 0.93, "HSE06-D3(BJ)": 1.0, "rev-vdW-DF2": 0.72, "RPBE": 0.72, "ωB97M-V on a cluster": 1.08}, "agreement": "The slab's 3 methods with dispersion span 0.28 eV, or 30% of r²SCAN+rVV10's value.", "zero_point_term_to_add_eV": {"r²SCAN+rVV10": -0.02}}, {"quantity": "reverse barrier", "definition": "The energy of saddle 1 less that of the path's end. It's the largest such rise on the way back from the path's end.", "eV": {"r²SCAN+rVV10": 0.58, "HSE06-D3(BJ)": 0.64, "rev-vdW-DF2": 0.56, "RPBE": 0.66, "ωB97M-V on a cluster": 0.82}, "agreement": "The slab's 3 methods with dispersion span 0.08 eV, or 14% of r²SCAN+rVV10's value.", "zero_point_term_to_add_eV": {"r²SCAN+rVV10": -0.01}}, {"quantity": "largest rise", "definition": "Each method's own largest rise from one state to a later one, between the reactants and the products, among the states that it calculated. In r²SCAN+rVV10 it's from the surface before the step to the products apart.", "eV": {"r²SCAN+rVV10": 0.96, "HSE06-D3(BJ)": 1.27, "rev-vdW-DF2": 0.8, "RPBE": 0.72, "ωB97M-V on a cluster": 1.08}, "agreement": "The slab's 3 methods with dispersion span 0.47 eV, or 49% of r²SCAN+rVV10's value.", "zero_point_term_to_add_eV": {"r²SCAN+rVV10": -0.03}}, {"quantity": "reaction energy", "definition": "The energy of the products apart less that of the surface before the step. It's negative where the step releases energy. The surface after is the lowest of 2 relaxed forms.", "eV": {"r²SCAN+rVV10": 0.96, "HSE06-D3(BJ)": 1.27, "rev-vdW-DF2": 0.8, "RPBE": -0.07, "ωB97M-V on a cluster": 1.04}, "agreement": "The slab's 3 methods with dispersion agree on the sign, and span 0.47 eV, or 49% of r²SCAN+rVV10's value. RPBE, without dispersion, has the opposite sign to r²SCAN+rVV10.", "zero_point_term_to_add_eV": {"r²SCAN+rVV10": -0.03}}, {"quantity": "reaction energy before anything leaves", "definition": "The energy of the path's end less that of the surface before the step.", "eV": {"r²SCAN+rVV10": 0.35, "HSE06-D3(BJ)": 0.36, "rev-vdW-DF2": 0.16, "RPBE": 0.06, "ωB97M-V on a cluster": 0.26}, "agreement": "The slab's 3 methods with dispersion agree on the sign, and span 0.20 eV, or 57% of r²SCAN+rVV10's value. RPBE, without dispersion, has the same sign as r²SCAN+rVV10.", "zero_point_term_to_add_eV": {"r²SCAN+rVV10": -0.01}}, {"quantity": "desorption energy of what leaves", "definition": "The energy of the products apart less that of the path's end. It includes the surface's relaxation afterwards, and no barrier to it was searched for.", "eV": {"r²SCAN+rVV10": 0.62, "HSE06-D3(BJ)": 0.91, "rev-vdW-DF2": 0.64, "RPBE": -0.13, "ωB97M-V on a cluster": 0.78}, "agreement": "The slab's 3 methods with dispersion agree on the sign, and span 0.29 eV, or 47% of r²SCAN+rVV10's value. RPBE, without dispersion, has the opposite sign to r²SCAN+rVV10.", "zero_point_term_to_add_eV": {"r²SCAN+rVV10": -0.01}}], "rate_constants": {"about": "log₁₀ of rates in s⁻¹ over one saddle at one site, by harmonic transition-state theory. Each takes its method's energies, and r²SCAN+rVV10's quantum vibrations of the atoms that the zero-point terms cover, with those under 50 cm⁻¹ raised to that. The spread is that of the methods with dispersion. It isn't the whole error, since tunnelling, other paths, anharmonic motion and the other atoms' entropy are left out. None is given where a barrier is too low for the theory, or from a molecule that the method binds by under 3kT. They haven't been checked against measurements, and aren't rates of growth or etching.", "tables": [{"of": "From the surface before the step over saddle 1.", "rates": [{"celsius": 25, "log10_per_second": {"r²SCAN+rVV10": -2.8, "HSE06-D3(BJ)": -4.1, "rev-vdW-DF2": 0.7, "RPBE": 0.7, "ωB97M-V on a cluster": -5.5}, "spread_in_decades": 6.2}, {"celsius": 250, "log10_per_second": {"r²SCAN+rVV10": 3.9, "HSE06-D3(BJ)": 3.2, "rev-vdW-DF2": 5.9, "RPBE": 5.9, "ωB97M-V on a cluster": 2.4}, "spread_in_decades": 3.5}, {"celsius": 600, "log10_per_second": {"r²SCAN+rVV10": 7.4, "HSE06-D3(BJ)": 7.0, "rev-vdW-DF2": 8.6, "RPBE": 8.7, "ωB97M-V on a cluster": 6.5}, "spread_in_decades": 2.1}]}, {"of": "Backwards from the path's end over saddle 1.", "rates": [{"celsius": 25, "log10_per_second": {"r²SCAN+rVV10": 2.5, "HSE06-D3(BJ)": 1.4, "rev-vdW-DF2": 2.8, "RPBE": null, "ωB97M-V on a cluster": -1.6}, "spread_in_decades": 4.4}, {"celsius": 250, "log10_per_second": {"r²SCAN+rVV10": 6.7, "HSE06-D3(BJ)": 6.1, "rev-vdW-DF2": 6.9, "RPBE": null, "ωB97M-V on a cluster": 4.3}, "spread_in_decades": 2.6}, {"celsius": 600, "log10_per_second": {"r²SCAN+rVV10": 8.9, "HSE06-D3(BJ)": 8.6, "rev-vdW-DF2": 9.0, "RPBE": null, "ωB97M-V on a cluster": 7.5}, "spread_in_decades": 1.5}]}]}, "notes": ["A separate search over sites and conformers found no product of this equation alone that lies more than 0.05 eV below this path's."], "states": {"about": "All of these are r²SCAN+rVV10's, unless a key names another method. An atom's number is its place in the cell, and a bonded neighbour is any atom within about 1.3 times the sum of the covalent radii, which at a saddle can be a mere contact. Energies count from the surface before the step, with any arriving gas far away. An imaginary wavenumber is from DFT's curvature along a direction that the optimiser's model gave, so its size is roughly a lower limit. A slab's gap and edges are those of the whole thin slab at its k-points, surface states and underside included, so they aren't the material's own. Those points omit Γ, so they can overstate even the slab's gap, and serve only to compare states. Where a molecule has no bound empty level, its LUMO is a state of its box. The dipole is the whole cell's, and is positive where its positive end is on top. Bader's charges are left out where their basins were doubtful, and on a slab with covalent bonds between like atoms, where their signs can mislead. Hirshfeld's are on another scale, and are usually several times smaller. ", "in_order": [{"state": "the surface before the step", "is": "a minimum", "energy_eV": 0.0, "lengths_Å": {"Ge46–I75": 4.22, "Ge72–I75": 2.55, "Ge72–Ge46": 2.49}, "bonded_neighbours_Å": {"Ge46": "Ge39 2.45, Ge40 2.45, Ge37 2.45, Ge72 2.49", "Ge72": "Ge46 2.49, I74 2.55, I73 2.55, I75 2.55", "I75": "Ge72 2.55"}, "hirshfeld_charges_e": {"Ge46": 0.01, "Ge72": 0.16, "I75": -0.04}, "gap_eV": {"r²SCAN+rVV10": 1.18, "HSE06-D3(BJ)": 1.57}, "band_edges_from_the_vacuum_eV": {"r²SCAN+rVV10": {"highest_filled": -5.19, "lowest_empty": -4.01}, "HSE06-D3(BJ)": {"highest_filled": -5.37, "lowest_empty": -3.8}}, "dipole_e_Å": -0.34}, {"state": "the path's start", "is": "a minimum", "energy_eV": 0.03, "lengths_Å": {"Ge46–I75": 4.24, "Ge72–I75": 2.55, "Ge72–Ge46": 2.51}}, {"state": "saddle 1", "is": "a saddle", "energy_eV": 0.93, "lengths_Å": {"Ge46–I75": 3.1, "Ge72–I75": 2.72, "Ge72–Ge46": 2.84}, "angles_deg": {"Ge72–I75–Ge46": 58, "Ge72–Ge46–I75": 54}, "bonded_neighbours_Å": {"Ge46": "Ge40 2.45, Ge39 2.46, Ge37 2.47, Ge72 2.84, I75 3.10", "Ge72": "I74 2.60, I73 2.60, I75 2.72, Ge46 2.84", "I75": "Ge72 2.72, Ge46 3.10"}, "hirshfeld_charges_e": {"Ge46": 0.07, "Ge72": 0.14, "I75": -0.03}, "gap_eV": {"r²SCAN+rVV10": 0.67, "HSE06-D3(BJ)": 1.01}, "dipole_e_Å": -0.62}, {"state": "intermediate 1", "is": "a minimum", "energy_eV": 0.41, "lengths_Å": {"Ge46–I75": 2.61, "Ge72–I75": 3.03, "Ge72–Ge46": 4.33}}, {"state": "saddle 2", "is": "a saddle", "energy_eV": 0.54, "lengths_Å": {"Ge46–I75": 2.59, "Ge72–I75": 3.89, "Ge72–Ge46": 5.18}, "angles_deg": {"Ge72–I75–Ge46": 105, "Ge72–Ge46–I75": 47}, "bonded_neighbours_Å": {"Ge46": "Ge40 2.44, Ge39 2.44, Ge37 2.46, I75 2.59", "Ge72": "I74 2.58, I73 2.58", "I75": "Ge46 2.59"}, "hirshfeld_charges_e": {"Ge46": 0.06, "Ge72": 0.22, "I75": -0.04}, "gap_eV": {"r²SCAN+rVV10": 1.31, "HSE06-D3(BJ)": 1.73}, "dipole_e_Å": -0.55}, {"state": "the path's end", "is": "a minimum", "energy_eV": 0.35, "lengths_Å": {"Ge46–I75": 2.56, "Ge72–I75": 6.54, "Ge72–Ge46": 7.31}, "bonded_neighbours_Å": {"Ge46": "Ge39 2.44, Ge40 2.44, Ge37 2.44, I75 2.56", "Ge72": "H68 1.92, I73 2.60, I74 2.60", "I75": "Ge46 2.56"}, "hirshfeld_charges_e": {"Ge46": 0.05, "Ge72": 0.21, "I75": -0.06}, "gap_eV": {"r²SCAN+rVV10": 1.33, "HSE06-D3(BJ)": 1.71}, "dipole_e_Å": -0.52, "other_bonds_since_the_reactants": "H68–Ge72 formed"}, {"state": "the surface after the step", "is": "a minimum", "lengths_Å": {"Ge46–I75": 2.57}, "bonded_neighbours_Å": {"Ge46": "Ge39 2.44, Ge40 2.44, Ge37 2.44, I75 2.57", "I75": "Ge46 2.57"}, "hirshfeld_charges_e": {"Ge46": 0.05, "I75": -0.08}, "gap_eV": {"r²SCAN+rVV10": 1.49, "HSE06-D3(BJ)": 1.82}, "band_edges_from_the_vacuum_eV": {"r²SCAN+rVV10": {"highest_filled": -4.95, "lowest_empty": -3.46}, "HSE06-D3(BJ)": {"highest_filled": -5.12, "lowest_empty": -3.31}}, "dipole_e_Å": -0.18}, {"state": "the leaving gas", "is": "a molecule of GeI₂", "bonded_neighbours_Å": {"Ge72": "I74 2.56, I73 2.56"}, "hirshfeld_charges_e": {"Ge72": 0.24}, "homo_lumo_gap_eV": {"r²SCAN+rVV10": 2.62, "HSE06-D3(BJ)": 3.25}}]}, "structures": {"about": "Positions in Å of the reacting groups and the atoms that hold them, with the vacuum along +z. The minima and saddles are r²SCAN+rVV10's. The slab is periodic in its plane, so two bonded atoms may be printed a cell apart.", "the path's start": "Ge37 1.98 8.09 14.13; Ge39 4.00 4.59 14.12; Ge40 6.03 8.09 14.12; Ge46 4.01 6.93 14.88; H68 10.01 3.46 16.37; Ge72 4.02 6.93 17.39; I73 3.98 4.60 18.43; I74 6.05 8.07 18.43; I75 2.01 8.12 18.43", "saddle 1": "Ge37 2.02 8.09 14.10; Ge39 4.01 4.57 14.13; Ge40 6.07 8.10 14.11; Ge46 4.06 6.92 14.86; H68 10.01 3.47 16.38; Ge72 5.13 6.10 17.36; I73 4.13 4.09 18.67; I74 6.82 7.16 19.03; I75 3.10 7.89 17.64", "saddle 2": "Ge37 2.00 8.11 14.11; Ge39 3.99 4.61 14.03; Ge40 6.02 8.13 14.02; Ge46 4.04 6.93 14.78; H68 10.01 3.48 16.42; Ge72 7.66 4.81 17.83; I73 7.07 2.83 19.37; I74 9.01 6.37 19.37; I75 4.34 6.77 17.34", "the path's end": "Ge37 1.98 8.10 14.03; Ge39 4.01 4.60 14.06; Ge40 6.02 8.09 14.06; Ge46 3.99 6.93 14.78; H68 9.90 3.55 16.36; Ge72 9.59 3.76 18.24; I73 9.93 1.22 18.65; I74 11.98 4.70 18.64; I75 3.94 6.93 17.34"}, "run_times": ["relaxations with the learned potential PET-MAD and D3(BJ) (75 atoms): 55 s on 8 vCPUs (AMD EPYC).", "search for the step's paths with the learned potential PET-MAD and D3(BJ) (75 atoms): 949 s on 16 vCPUs (AMD EPYC).", "starts for a second search with the learned potential PET-MAD and D3(BJ) (75 atoms): 226 s on 8 vCPUs (AMD EPYC).", "searches for saddles and their ends with a learned potential, and not DFT (75 atoms): 24 s on one shared H100.", "single points on a second search's paths with the learned potential PET-MAD and D3(BJ) (75 atoms): 53 s on 4 vCPUs (AMD EPYC).", "search for the lowest product with the learned potential PET-MAD and D3(BJ) (75 atoms): 157 s on 16 vCPUs (AMD EPYC).", "first guesses at the step's saddles with the learned potential PET-MAD and D3(BJ) (75 atoms): 194 s on 16 vCPUs (AMD EPYC).", "relaxations with a learned potential, and not DFT (72 atoms): 4 s on one shared H100.", "checks of the proposed structures with the learned potential PET-MAD and D3(BJ) (75 atoms): 25 s on 8 vCPUs (AMD EPYC).", "single points of a molecule or a capped cluster in HSE06-D3(BJ), ωB97M-V, r²SCAN+rVV10, in a triple-zeta basis, in PySCF, 5 runs (19 to 22 atoms): 125 to 406 s each on 16 vCPUs (AMD EPYC).", "single points of a molecule or a capped cluster in HSE06-D3(BJ), ωB97M-V, r²SCAN+rVV10, in a triple-zeta basis, in PySCF (3 atoms): 31 s on 8 vCPUs (AMD EPYC)."]}